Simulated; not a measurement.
{"formula": "Ca3AuIn2", "space_group": "P4/mmm", "property": "plasma frequency and Fermi velocity", "method": {"name": "r²SCAN", "program": "The DFT code and BoltzTraP2 26.3.1", "known_error": "In our tests on 28 metals, its plasma frequencies missed the measured ones by 13% in the median and were mostly too high, most of all in the magnets Fe and FeSn, at 1.7 and 2.6 times the measured."}, "notes": ["BoltzTraP2 interpolated the bands from 819 irreducible k-points. The sums over the Fermi surface are at 300 K, without spin–orbit coupling. The plasma frequency is Drude's, unscreened. All electrons are taken to have one mean free path λ, which isn't calculated. Correlations that make electrons heavier are left out."], "structure": {"cell": {"a": 3.7, "c": 11.658}, "sites": [["Ca", "1a", 0, 0, 0], ["Ca", "2g", 0, 0, 0.3499], ["Au", "1d", 0.5, 0.5, 0.5], ["In", "2h", 0.5, 0.5, 0.172]], "relaxed_in": "r²SCAN", "starting_structure": "a calculated one from the Alexandria database"}, "values": {"plasma_frequency_eV": 5.78, "rms_fermi_velocity_1e5_m_per_s": 7.9, "resistivity_times_mean_free_path_1e-16_ohm_m2": 12.7, "lowest_plasma_frequency_eV": 5.74, "highest_plasma_frequency_eV": 5.8, "resistivity_times_mean_free_path_along_best_axis_1e-16_ohm_m2": 12.5, "resistivity_times_mean_free_path_along_worst_axis_1e-16_ohm_m2": 12.8}, "ground_state": {"method": "r²SCAN", "program": "dft", "energy_above_hull_meV_per_atom": 27, "magnetic_order": "none"}, "notes_on_the_results": {"notes": ["The plasma frequency is 5.80 eV in the ab plane and 5.74 along c, with a root mean square of 5.78. On their own k-mesh, these sums have 0.54 states per eV and atom at the Fermi level.", "The resistivity times λ is 12.8 × 10⁻¹⁶ Ω m² in the ab plane and 12.5 along c, with a harmonic mean of 12.7."]}, "run_times": {"this_property": ["r²SCAN single point with band energies, 2 runs (6 atoms, 288 k-points): 16 s (bands at 60 k-points) and 23 s (bands at 140 k-points) on 4 vCPUs (AMD EPYC).", "r²SCAN single point with band energies, 5 runs (6 atoms, 288 k-points): from 9 s (bands at 330 k-points) to 15 s (bands at 819 k-points) on 16 vCPUs (AMD EPYC), summing to 64 s.", "BoltzTraP2, band interpolation and Boltzmann transport, 4 runs (6 atoms, 6 bands): from 12 s (60 irreducible k-points) to 18 s (819 irreducible k-points) on 4 vCPUs (AMD EPYC), summing to 59 s.", "Together these used 24 vCPU-minutes."]}}